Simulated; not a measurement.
{"formula": "Cu2Al2Se3S", "space_group": "C2", "property": "orbital make-up of the electronic states", "method": {"name": "r²SCAN, with Löwdin's projections of the states", "program": "our DFT code", "known_error": "In our tests on 61 crystals, our DFT code and VASP agreed within 0.05 eV on a centre and 1 point on a share nine times in ten, but another choice of orbitals often changes a share by 10 to 60% of itself, and typically moves a centre by 0.1 eV, or by 0.3 for an early metal's d and 0.7 for a metal's p."}, "notes": ["Our DFT code projects the states on free atoms' orbitals, made orthogonal by Löwdin's method, and our own script averages over energy, so counts and shares are approximate.", "A shell's centre is the mean energy of the middle 80% of its filled states, over all its element's atoms, and its marks are the means around their 10% and 90% points. Its count includes its share of the bonds, so a formally empty shell has one too.", "Energies are from the valence-band top, and states are counted down to −12 eV, or −17 for Al 3p, Se 4p and S 3p. A shell may have gaps between its marks, so its centre is a mean and needn't be a level. Weight in a distant band can pull a mark far out, and the centre too.", "The shares of the highest filled and the lowest empty state are means over any states that are degenerate with them. Those within 0.3 eV can differ, since a flatter band nearby can outweigh that state.", "These states are calculated without spin–orbit coupling, which would split Se 4p.", "The remaining notes are on the crystal's structure and ground state.", "r²SCAN puts Cu's and Ag's filled d levels too high, so such a compound's gap is typically 0.6 to 1.1 eV too narrow, and can close."], "caution": "Some of these results are doubtful; see the notes after them.", "values": {"filled_shells": {"Cu 3d": {"electrons_per_atom": 9.8, "centre_eV": -1.6, "lower_mark_eV": -3.5, "upper_mark_eV": -0.6}, "Al 3p": {"electrons_per_atom": 1.6, "centre_eV": null, "lower_mark_eV": null, "upper_mark_eV": -2.1}, "Se 4p": {"electrons_per_atom": 4.7, "centre_eV": -3.78, "lower_mark_eV": -6.0, "upper_mark_eV": -1.0}, "S 3p": {"electrons_per_atom": 4.8, "centre_eV": -4.51, "lower_mark_eV": -6.5, "upper_mark_eV": -1.6}}, "shares_within_0.3_eV_of_the_valence_band_top_percent": {"Cu 3d": 53, "Se 4p": 32, "S 3p": 9, "Al 3p": 2, "the rest": 4}, "shares_within_0.3_eV_of_the_conduction_band_bottom_percent": {"Se 4p": 6, "Al 3p": 5, "S 3p": 2, "Cu 3d": 2, "the rest": 85}, "shares_of_the_highest_filled_state_percent": {"Cu 3d": 51, "Se 4p": 35, "S 3p": 12, "the rest": 3}, "shares_of_the_lowest_empty_state_percent": {"Se 4p": 3, "Al 3p": 2, "Cu 3d": 1, "the rest": 94}}, "structure": {"cell": {"a": 12.183, "b": 5.52, "c": 5.516, "beta": 116.53}, "sites": [["Cu", "4c", 0.1179, 0, 0.8519], ["Al", "4c", 0.1227, 0.4793, 0.3787], ["Se", "2a", 0, 0.7332, 0], ["Se", "4c", 0.2502, 0.7341, 0.7502], ["S", "2b", 0, 0.2471, 0.5]], "relaxed_in": "r²SCAN", "starting_structure": "a calculated one from the Open Quantum Materials Database"}, "ground_state": {"method": "r²SCAN", "program": "our DFT code", "energy_above_hull_meV_per_atom": 4, "magnetic_order": "none"}, "notes_on_the_results": {"notes": ["Part of Al 3p lies far down, among the s bands, which pull its lower mark down to −14.1 eV, and can pull its centre too, which comes out at −6.97 eV, so neither is given as a value.", "The rest of the states lies in shells that aren't named, such as most elements' outer s, or in no orbital, as between the atoms. At the conduction-band bottom it is so large that the named shells are a poor description. Most metals' empty p shells aren't projected on, so their neighbours' counts and shares take in part of that weight."]}, "run_times": {"this_property": ["Our DFT code, r²SCAN single point with density of states (8 atoms, 5×5×5 k-mesh, 11×11×11 k-mesh for the density of states): 21 s on 16 vCPUs (AMD EPYC)."]}}